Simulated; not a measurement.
{"formula": "TaNbCAs", "space_group": "P6_3mc", "property": "Bader charges", "method": {"name": "r²SCAN, with Bader's analysis of the density", "program": "our DFT code", "known_error": "In our tests on over 100 crystals, our DFT code's and VASP's mean charges of an element differed by 0.01 e in the median, and by about 0.3 e at most, in perchlorates, where our DFT code's match a calculation with all the electrons."}, "notes": ["A Bader charge is not an oxidation state: in a salt it's usually smaller, and in an alloy it also counts how the atoms share the space.", "Our own script averages the atoms' charges, and gives any maximum of the density on a bond between two like atoms of a non-metal or metalloid to those atoms.", "Electrons between the atoms, as in an electride, count as an atom's unless the density has a maximum there.", "The values leave out spin–orbit coupling."], "values": {"mean_charges_e": {"Ta": 1.64, "Nb": 1.47, "C": -1.94, "As": -1.17}, "mean_basin_volumes_Å3": {"Ta": 12.4, "Nb": 12.6, "C": 11.9, "As": 20.3}}, "structure": {"cell": {"a": 3.34, "c": 11.833}, "sites": [["Ta", "2b", "1/3", "2/3", 0], ["Nb", "2b", "1/3", "2/3", 0.3115], ["C", "2a", 0, 0, 0.4082], ["As", "2b", "1/3", "2/3", 0.655]], "relaxed_in": "r²SCAN", "starting_structure": "a calculated one from the Open Quantum Materials Database"}, "ground_state": {"method": "r²SCAN", "program": "our DFT code", "energy_above_hull_meV_per_atom": 25, "magnetic_order": "none"}, "run_times": {"this_property": ["Our DFT code, r²SCAN single point with Bader charges (8 atoms, 1,125 k-points): 24 s on 4 vCPUs (AMD EPYC)."]}}